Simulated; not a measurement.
{"formula": "Hf5GaSb3", "space_group": "P6_3/mcm", "property": "pair of antisites", "of": {"defect": "Ga and Sb on each other's sites", "charge": 0}, "method": {"name": "r²SCAN supercell, relaxed in a fixed cell", "program": "dft", "known_error": "It wasn't checked against measurement; in our tests larger cells changed it by up to 0.52 eV, and may change it by more where the two atoms aren't neighbours or leave their sites."}, "notes": ["Two nearby atoms of unlike elements, from among Ga, Hf and Sb, were exchanged in a supercell of 54 atoms that repeats every 10.3 Å, and all atoms were relaxed in the fixed cell.", "An element's sites are numbered in the order in which the structure lists them.", "The values leave out spin–orbit coupling."], "values": {"energy_to_exchange_two_nearby_atoms_eV": 0.78}, "structure": {"cell": {"a": 8.583, "c": 5.76}, "sites": [["Hf", "4d", "1/3", "2/3", 0], ["Hf", "6g", 0.2682, 0, 0.25], ["Ga", "2b", 0, 0, 0], ["Sb", "6g", 0.6098, 0, 0.25]], "relaxed_in": "r²SCAN", "starting_structure": "a calculated one from the Materials Cloud three-dimensional crystals database, as copied in the data set Massive Atomic Diversity"}, "ground_state": {"method": "r²SCAN", "program": "dft", "energy_above_hull_meV_per_atom": 0, "magnetic_order": "none"}, "notes_on_the_results": {"notes": ["The cheapest pair is Ga–Sb (3.65 Å), whose exchange takes 0.78 eV.", "The mean distance to the atoms that were nearest to each site goes from 2.76 to 2.84 Å with Sb on Ga's site (6 Hf and 2 Ga, which end at 2.80 to 2.97 Å) and from 3.01 to 2.96 Å with Ga on Sb's site (9 Hf, which end at 2.85 to 3.12 Å).", "A learned potential (PET-OMat) gave DFT its first guess, and found no other low minimum by pushing the atoms around this pair, leaving aside any in which it goes back. Further pairs were relaxed only with that potential, which puts Hf1–Sb (3.02 Å), Ga–Hf2 (2.72 Å), Hf2–Sb (2.97 Å) and 3 more higher, though it can misrank them.", "The remaining notes are on the crystal's structure and ground state.", "Spin–orbit coupling takes the ground state's density of states at the Fermi level from 0.35 to 0.28 per eV per atom."]}, "run_times": {"this_property": ["The learned potential PET-OMat, relaxations of a supercell with an antisite pair (54 atoms, 7 defect positions): 27 s on 16 vCPUs (AMD EPYC).", "r²SCAN relaxation in a fixed cell, 2 runs (54 atoms, 3×3×3 k-mesh, 4 steps): 1.8 to 1.9 min each on 16 vCPUs (AMD EPYC).", "r²SCAN single point, 2 runs: 23 s (18 atoms, 384 k-points) and 2.5 min (54 atoms, 128 k-points) on 16 vCPUs (AMD EPYC).", "r²SCAN single point (18 atoms, 81 k-points): 22 s on 4 vCPUs (AMD EPYC).", "Together these used 1.9 vCPU-hours.", "Its runs, timed or not, include those on the perfect crystal."]}}